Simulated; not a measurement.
{"formula": "KHg2AlS4", "space_group": "I222", "property": "orbital make-up of the electronic states", "method": {"name": "r²SCAN+rVV10, with Löwdin's projections of the states", "program": "our DFT code", "known_error": "In our tests on 61 crystals, our DFT code and VASP agreed within 0.05 eV on a centre and 1 point on a share nine times in ten, but another choice of orbitals often changes a share by 10 to 60% of itself, and typically moves a centre by 0.1 eV, or by 0.3 for an early metal's d and 0.7 for a metal's p."}, "notes": ["Our DFT code projects the states on free atoms' orbitals, made orthogonal by Löwdin's method, and our own script averages over energy, so counts and shares are approximate.", "A shell's centre is the mean energy of the middle 80% of its filled states, over all its element's atoms, and its marks are the means around their 10% and 90% points. Its count includes its share of the bonds, so a formally empty shell has one too.", "Energies are from the valence-band top, and states are counted down to −17 eV. A shell may have gaps between its marks, so its centre is a mean and needn't be a level. Weight in a distant band can pull a mark far out, and the centre too.", "The shares of the highest filled and the lowest empty state are means over any states that are degenerate with them. Those within 0.3 eV can differ, since a flatter band nearby can outweigh that state.", "These states are calculated without spin–orbit coupling, which would split Hg 5d.", "The remaining notes are on the crystal's structure and ground state.", "The gap in r²SCAN+rVV10 is typically 20 to 30% too narrow, by our tests."], "caution": "Some of these results are doubtful; see the notes after them.", "structure": {"cell": {"a": 6.455, "b": 7.499, "c": 8.321}, "sites": [["K", "2a", 0, 0, 0], ["Hg", "4j", 0, 0.5, 0.185], ["Al", "2c", 0, 0, 0.5], ["S", "8k", 0.2003, 0.1807, 0.3469]], "relaxed_in": "r²SCAN+rVV10", "starting_structure": "a calculated one from the Alexandria database"}, "values": {"filled_shells": {"K 3p": {"electrons_per_atom": 6.0, "centre_eV": -12.5, "lower_mark_eV": -12.7, "upper_mark_eV": -12.1}, "Hg 5d": {"electrons_per_atom": 9.9, "centre_eV": -6.3, "lower_mark_eV": -6.9, "upper_mark_eV": -5.2}, "Al 3p": {"electrons_per_atom": 1.7, "centre_eV": null, "lower_mark_eV": null, "upper_mark_eV": -1.5}, "S 3p": {"electrons_per_atom": 4.9, "centre_eV": -1.79, "lower_mark_eV": -4.9, "upper_mark_eV": -0.4}}, "shares_within_0.3_eV_of_the_valence_band_top_percent": {"S 3p": 89, "Hg 5d": 5, "Al 3p": 1, "the rest": 5}, "shares_within_0.3_eV_of_the_conduction_band_bottom_percent": {"S 3p": 31, "Hg 5d": 5, "the rest": 64}, "shares_of_the_highest_filled_state_percent": {"S 3p": 95, "Hg 5d": 4, "the rest": 1}, "shares_of_the_lowest_empty_state_percent": {"S 3p": 27, "Hg 5d": 6, "the rest": 67}}, "ground_state": {"method": "r²SCAN+rVV10", "program": "our DFT code", "energy_above_hull_meV_per_atom": 33, "magnetic_order": "none"}, "notes_on_the_results": {"notes": ["Part of Al 3p lies far down, among the s bands, which pull its lower mark down to −12.4 eV, and can pull its centre too, which comes out at −6.31 eV, so neither is given as a value.", "The highest energy at which K 3p holds most of the states is −12.34 eV, with no empty range between that and the next filled states.", "The rest of the states lies in shells that aren't named, such as most elements' outer s, or in no orbital, as between the atoms. At the conduction-band bottom it is so large that the named shells are a poor description. Most metals' empty p shells aren't projected on, so their neighbours' counts and shares take in part of that weight."]}, "run_times": {"this_property": ["Our DFT code, r²SCAN+rVV10 single point with density of states (8 atoms, 5×5×5 k-mesh, 11×11×11 k-mesh for the density of states): 26 s on 16 vCPUs (Intel Xeon)."]}}